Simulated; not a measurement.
{"formula": "Li6CdI8", "space_group": "Fm-3m", "property": "electric field gradients and quadrupole couplings", "method": {"name": "r²SCAN+rVV10", "program": "dft", "known_error": "In our tests on 74 crystals, 83 quadrupole couplings of various elements lay typically 10% from the measured ones, and within 25% four times in five, though small ones can be far off."}, "notes": ["The gradients are for atoms at rest. Vzz is the tensor's principal value of largest size. A coupling is the size of eQVzz/h, for the isotope's tabulated quadrupole moment Q (Stone, IAEA, INDC(NDS)-0833, 2021). A site's number counts its element's sites in the structure's order.", "Spin–orbit coupling is left out, which can move the gradients at and beside I. In our tests it moved some heavy elements' by next to nothing, and Bi's in Bi₂Se₃ by over half.", "The remaining notes are on the crystal's structure and ground state.", "The gap of a halide in r²SCAN+rVV10 is typically 25 to 35% too narrow, by our tests.", "With spin–orbit coupling a gap in r²SCAN+rVV10 is usually too narrow, so it needn't be nearer the real one than the gap without."], "structure": {"cell": {"a": 11.962}, "sites": [["Li", "24d", 0, 0.25, 0.25], ["Cd", "4a", 0, 0, 0], ["I", "8c", 0.25, 0.25, 0.25], ["I", "24e", 0.2497, 0, 0]], "relaxed_in": "r²SCAN+rVV10", "starting_structure": "a calculated one, made by putting other elements into a structure from the Materials Project or the Crystallography Open Database and relaxing it with the learned potential PET-OMat"}, "values": {"sites": {"Li": {"Vzz_1e21_V_per_m2": 0.0}, "Cd": {"Vzz_1e21_V_per_m2": 0.0}, "I1": {"Vzz_1e21_V_per_m2": 0.0}, "I2": {"Vzz_1e21_V_per_m2": 8.46, "asymmetry": 0.0, "Vzz_axis": "along ⟨100⟩ (towards a neighbouring Cd)", "isotope": "127I", "quadrupole_coupling_size_MHz": 141, "highest_NQR_line_MHz": 42.2}}}, "ground_state": {"method": "r²SCAN+rVV10", "program": "dft", "energy_above_hull_meV_per_atom": 2, "magnetic_order": "none"}, "notes_on_the_results": {"notes": ["By Löwdin's projections, I2's p orbital along the axis of Vzz holds 1.85 electrons, and the two across it 1.90 each on average. These counts move charge from anions to cations, so they compare only between sites with like neighbours, and to about 0.03 electron. In our tests an imbalance of under 0.2 electron followed the gradient poorly.", "At Li, Vzz is under 0.005 in size, and is counted as zero."]}, "run_times": {"this_property": ["r²SCAN+rVV10 single point with electric field gradients (15 atoms, 5×5×5 k-mesh): 16 s on 4 vCPUs (Intel Xeon).", "r²SCAN+rVV10 single point (15 atoms, 5×5×5 k-mesh): 21 s on 4 vCPUs (Intel Xeon).", "Together these used 2.5 vCPU-minutes."]}}